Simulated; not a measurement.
{"formula": "Ti6MoIn5", "space_group": "C2/m", "property": "electric field gradients and quadrupole couplings", "method": {"name": "r²SCAN", "program": "dft", "known_error": "In our tests on 74 crystals, none a known magnet or with a U, 83 quadrupole couplings lay typically 10% from the measured ones, but small ones can be far off, and in four salts with nearly degenerate d orbitals Fe's Mössbauer splittings were mostly 1.6 to 3 times too large."}, "notes": ["The gradients are for atoms at rest. Vzz is the tensor's principal value of largest size. A coupling is the size of eQVzz/h, for the isotope's tabulated quadrupole moment Q (Stone, IAEA, INDC(NDS)-0833, 2021). A site's number counts its element's sites in the structure's order.", "Spin–orbit coupling is left out, which can move the gradients at and beside In. In our tests it moved some heavy elements' by next to nothing, and Bi's in Bi₂Se₃ by over half.", "The gradients are those of the magnetic state, whose order, uneven filling of the orbitals or slight distortion can give a site a gradient or an asymmetry that the structure's symmetry forbids. Where it makes a site's atoms differ, the largest is given. An NQR line leaves out the hyperfine field of that order, which would split it.", "The remaining notes are on the crystal's structure and ground state.", "r²SCAN can give a metal moments that are too large, or that the real one lacks, and can choose the wrong order."], "caution": "Some of these results are doubtful; see the notes after them.", "structure": {"cell": {"a": 14.502, "b": 6.026, "c": 5.112, "beta": 92.24}, "sites": [["Ti", "4g", 0, 0.2367, 0], ["Ti", "8j", 0.1583, 0.2388, 0.6552], ["Mo", "2c", 0, 0, 0.5], ["In", "2d", 0, 0.5, 0.5], ["In", "4i", 0.1672, 0, 0.172], ["In", "4i", 0.331, 0, 0.8409]], "relaxed_in": "r²SCAN", "starting_structure": "a calculated one from the Alexandria database"}, "values": {"sites": {"Ti1": {"Vzz_1e21_V_per_m2": 3.05, "asymmetry": 0.63, "isotope": "49Ti", "quadrupole_coupling_size_MHz": 18.2, "highest_NQR_line_MHz": 3.74}, "Ti2": {"Vzz_1e21_V_per_m2": 2.4, "asymmetry": 0.78, "isotope": "49Ti", "quadrupole_coupling_size_MHz": 14.3, "highest_NQR_line_MHz": 2.87}, "Mo": {"Vzz_1e21_V_per_m2": -5.0, "asymmetry": 0.42, "isotope": "95Mo", "quadrupole_coupling_size_MHz": 2.66, "highest_NQR_line_MHz": 0.772}, "In1": {"Vzz_1e21_V_per_m2": 12.7, "asymmetry": 0.19, "Vzz_axis": "at 70° to its shortest bond (to Ti)", "isotope": "115In", "quadrupole_coupling_size_MHz": 237, "highest_NQR_line_MHz": 39.3}, "In2": {"Vzz_1e21_V_per_m2": 9.72, "asymmetry": 0.8, "Vzz_axis": "along b (towards a neighbouring In)", "isotope": "115In", "quadrupole_coupling_size_MHz": 181, "highest_NQR_line_MHz": 28.6}, "In3": {"Vzz_1e21_V_per_m2": -12.4, "asymmetry": 0.01, "Vzz_axis": "at 90° to its shortest bond (to In)", "isotope": "115In", "quadrupole_coupling_size_MHz": 231, "highest_NQR_line_MHz": 38.5}}}, "ground_state": {"method": "r²SCAN", "program": "dft", "energy_above_hull_meV_per_atom": 60, "magnetic_order": "antiferromagnetic", "kind_of_order_is_decided_in_this_method": false}, "notes_on_the_results": {"notes": ["By Löwdin's projections, In1's p orbital along the axis of Vzz holds 0.76 electrons, and the two across it 0.96 each on average; In2's p orbital along the axis of Vzz holds 0.76 electrons, and the two across it 0.93 each on average; In3's p orbital along the axis of Vzz holds 1.02 electrons, and the two across it 0.76 each on average. These counts move charge from anions to cations, so they compare only between sites with like neighbours, and to about 0.03 electron. In our tests such counts followed large changes of a gradient, but not always those of about 10%.", "At Ti1, Ti2 and Mo, a coarser mesh of k-points may change the gradient by up to a quarter, or by 0.04 × 10²¹ V/m² where it is small.", "The remaining notes are on the crystal's structure and ground state.", "The magnetic order is undecided, since the lowest states are too close to rank with confidence."]}, "run_times": {"this_property": ["r²SCAN single point with electric field gradients, 2 runs (24 atoms, spin-polarised): 5.5 min (210 k-points) and 7.6 min (432 k-points) on 16 vCPUs (Intel Xeon).", "r²SCAN single point (24 atoms, 192 k-points, spin-polarised): 3.4 min on 16 vCPUs (Intel Xeon).", "Together these used 4.4 vCPU-hours."]}}